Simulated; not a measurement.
{"formula": "Ba3AgBi6Se13", "space_group": "P2_1/m", "property": "relaxed structure and formation energy", "method": {"name": "r²SCAN+rVV10", "program": "dft"}, "notes": ["A learned potential took the relaxation's first steps, and DFT finished it. No distortion of lower symmetry was looked for, except any that an order of spins or orbitals brings, so the crystal may be unstable against one.", "The values with spin–orbit coupling rest on a further run, with no atom moved and the spins started along c. All the others leave it out. In our tests on four compounds of Pb, formation energies lay 0.12 eV per atom below measured enthalpies on average without the coupling, and 0.03 below with it.", "The hull is built from a list of measured and predicted phases of these elements, in the same method. Most of those were relaxed by a learned potential and then loosely by DFT, which in a few left the potential's cell as it was.", "In our tests the cohesive energies of 22 transition metals missed by 0.4 eV per atom on average, and a compound carries its elements' errors in proportion.", "Without spin–orbit coupling, which lowers free atoms of Tl, Pb, Bi and Po, the cohesive energy is too high.", "A label such as Ba1 counts that element's sites, in the structure's order.", "Our list of phases has no other structure of this formula, so none was compared."], "caution": "Some of these results are doubtful; see the notes after them.", "structure": {"cell": {"a": 17.095, "b": 4.235, "c": 18.552, "beta": 90.75}, "sites": [["Ag", "2e", 0.0139, 0.25, 0.2502], ["Ba", "2e", 0.2584, 0.25, 0.3237], ["Ba", "2e", 0.4828, 0.25, 0.1577], ["Ba", "2e", 0.7581, 0.25, 0.2364], ["Bi", "2e", 0.0755, 0.25, 0.9219], ["Bi", "2e", 0.0963, 0.25, 0.524], ["Bi", "2e", 0.3238, 0.25, 0.9751], ["Bi", "2e", 0.5093, 0.25, 0.6172], ["Bi", "2e", 0.691, 0.25, 0.4569], ["Bi", "2e", 0.8321, 0.25, 0.8809], ["Se", "2e", 0.043, 0.25, 0.0845], ["Se", "2e", 0.086, 0.25, 0.7712], ["Se", "2e", 0.2326, 0.25, 0.6252], ["Se", "2e", 0.2741, 0.25, 0.1425], ["Se", "2e", 0.369, 0.25, 0.835], ["Se", "2e", 0.3939, 0.25, 0.4642], ["Se", "2e", 0.5753, 0.25, 0.9854], ["Se", "2e", 0.58, 0.25, 0.3245], ["Se", "2e", 0.6081, 0.25, 0.7325], ["Se", "2e", 0.8069, 0.25, 0.06], ["Se", "2e", 0.8133, 0.25, 0.5577], ["Se", "2e", 0.8836, 0.25, 0.7412], ["Se", "2e", 0.9848, 0.25, 0.4041]], "relaxed_in": "r²SCAN+rVV10", "before_relaxation": {"source": "a guess, made by putting other elements into another crystal's structure, and relaxing or resizing it with learned potentials", "space_group": "P2_1/m", "cell": {"a": 17.215, "b": 4.277, "c": 18.639, "beta": 90.61}, "sites": [["Ag", "2e", 0.012, 0.25, 0.2517], ["Ba", "2e", 0.2567, 0.25, 0.3189], ["Ba", "2e", 0.4829, 0.25, 0.1556], ["Ba", "2e", 0.7576, 0.25, 0.234], ["Bi", "2e", 0.0775, 0.25, 0.9184], ["Bi", "2e", 0.0966, 0.25, 0.5225], ["Bi", "2e", 0.3221, 0.25, 0.9747], ["Bi", "2e", 0.5108, 0.25, 0.6174], ["Bi", "2e", 0.6923, 0.25, 0.4576], ["Bi", "2e", 0.8362, 0.25, 0.877], ["Se", "2e", 0.0404, 0.25, 0.0875], ["Se", "2e", 0.0957, 0.25, 0.7736], ["Se", "2e", 0.2308, 0.25, 0.6236], ["Se", "2e", 0.273, 0.25, 0.1385], ["Se", "2e", 0.3705, 0.25, 0.8348], ["Se", "2e", 0.3934, 0.25, 0.465], ["Se", "2e", 0.5753, 0.25, 0.9867], ["Se", "2e", 0.5787, 0.25, 0.3255], ["Se", "2e", 0.6071, 0.25, 0.7331], ["Se", "2e", 0.8039, 0.25, 0.057], ["Se", "2e", 0.813, 0.25, 0.5579], ["Se", "2e", 0.8781, 0.25, 0.7385], ["Se", "2e", 0.9827, 0.25, 0.404]]}}, "values": {"formation_energy_eV_per_atom": -0.939, "energy_above_hull_meV_per_atom": 20, "cohesive_energy_eV_per_atom": 3.56, "band_gap_eV": 0.0, "states_at_fermi_level_per_eV_per_atom": 0.23, "unenhanced_sommerfeld_coefficient_mJ_per_K2_per_mol_of_atoms": 0.54, "density_g_per_cm3": 6.92, "volume_Å3_per_atom": 29.2, "magnetic_order": "ferromagnetic", "kind_of_order_is_decided_in_this_method": false, "net_moment_μB_per_formula_unit": 0.93, "formation_energy_with_spin_orbit_eV_per_atom": -0.871, "band_gap_with_spin_orbit_eV": 0.0, "states_at_fermi_level_with_spin_orbit_per_eV_per_atom": 0.28, "dimensions_of_bonding": 3, "is_polar": false, "nearest_neighbours_Å": {"Bi–Se": 2.71, "Ag–Se": 2.75, "Ba–Se": 3.29}, "neighbours": {"Ag": "6 Se (4 at 2.75, 1 at 2.90 and 1 at 3.12 Å) [AgSe₆ octahedron, uneven bonds, angles 79 to 101°]", "Ba1 and Ba3": "8 Se at 3.29 to 3.47 Å", "Ba2": "9 Se at 3.30 to 3.59 Å", "Bi1, Bi2 and Bi5": "6 Se at 2.79 to 3.08 Å [BiSe₆ octahedron, uneven bonds, angles 82 to 95°]", "Bi3, Bi4 and Bi6": "6 Se at 2.71 to 3.43 Å", "Se1": "5 Bi (2 at 2.93 and 3 at 3.07 Å) and 1 Ag at 3.12 Å", "Se2 and Se12": "2 Ag at 2.75 Å, 1 Bi at 2.75 to 2.81 Å and 2 Ba at 3.41 to 3.43 Å", "Se3 and Se11": "3 Bi at 2.79 to 3.04 Å and 2 Ba at 3.30 to 3.33 Å", "Se4": "3 Bi (2 at 2.82 and 1 at 3.23 Å, the nearest two 97° apart) and 2 Ba at 3.37 and 3.57 Å", "Se5 and Se9": "1 Bi at 2.71 to 2.72 Å and 4 Ba at 3.29 to 3.34 Å", "Se6 and Se10": "5 Bi at 2.94 to 3.43 Å and 1 Ba at 3.39 to 3.47 Å", "Se7": "2 Bi at 2.82 Å (97° apart) and 3 Ba (2 at 3.53 and 1 at 3.59 Å)", "Se8": "3 Bi (2 at 2.83 and 1 at 3.08 Å) and 2 Ba at 3.47 and 3.49 Å", "Se13": "3 Bi (2 at 2.87 and 1 at 2.91 Å) and 1 Ag at 2.90 Å"}, "lowest_mixture_of_other_formulas": [{"formula": "BaBi2Se4", "space_group": "P-6", "share_of_atoms": 0.913, "formation_energy_eV_per_atom": -1.04, "structure_is_by_analogy": true}, {"formula": "AgSe2", "space_group": "Pa-3", "share_of_atoms": 0.043, "formation_energy_eV_per_atom": -0.088, "structure_is_by_analogy": true}, {"formula": "Ag2Se", "space_group": "P2_12_12_1", "share_of_atoms": 0.043, "formation_energy_eV_per_atom": -0.125, "structure_is_from": "the Materials Project"}], "energy_above_that_mixture_meV_per_atom": 20}, "notes_on_the_results": {"notes": ["The states at the Fermi level are averaged over about 0.1 eV. Its bands overlap so little that this average may be what gives it most of them, so they and the Sommerfeld coefficient are only rough.", "Another state ties with parallel spins, which are shown by convention.", "Through its 6 Se, Ag shares edges with 2 Ag, 2 Ba and 4 Bi, and corners with 4 Ba and 4 Bi. Through its 8 Se, Ba1 shares faces with 3 Ba, edges with 1 Ag and 7 Bi, and corners with 2 Ag, 2 Ba and 4 Bi. Through its 9 Se, Ba2 shares faces with 4 Ba and 1 Bi, edges with 2 Ba and 4 Bi, and corners with 4 Ba and 5 Bi. Through its 8 Se, Ba3 shares faces with 3 Ba and 1 Bi, edges with 1 Ag and 4 Bi, and corners with 2 Ag, 2 Ba and 7 Bi. Through its 6 Se, each Bi shares a face with 0 to 1 Ba, edges with 0 to 2 Ag, 1 to 4 Ba and 5 to 8 Bi, and corners with 0 to 3 Ag, 0 to 4 Ba and 0 to 4 Bi (Bi–Se–Bi 170 to 177°).", "The formation energy is relative to fcc Ag, bcc Ba, rhombohedral Bi and trigonal Se.", "The relaxed crystal is itself among the listed phases, one built by analogy with a form of Ba₃PbBi₆Se₁₃.", "The magnetic order is undecided, since the lowest states are too close to rank with confidence. DFT often gives a metal weak moments that the real one lacks, so this one's may not be real.", "It has no gap, as the valence and conduction bands overlap, by at least 0.07 eV.", "With spin–orbit coupling it has no gap, as the valence and conduction bands, of both spins together, overlap by at least 0.09 eV. Without it there is none, as they overlap by at least 0.07 eV. The two overlaps come from different k-points, so a change in them needn't all be the coupling's."], "on_the_method": {"known_error": "On compounds with a large volume per atom in our tests, it missed measured formation enthalpies by 0.06 eV per atom and volumes by 1.7% on average. Its competing phases and elements may have used any of our builds. Put on one zero, their energies agreed within 0.13 meV per atom in nine of ten, but about one magnetic run in fifty ended in another state."}}, "run_times": {"relaxation_and_ground_state": ["The learned potential PET-MAD, first guess at the structure, which DFT may not use (46 atoms): 13 s on 4 vCPUs (AMD EPYC).", "r²SCAN+rVV10 single point, 19 runs: from 18 s (46 atoms, 8 k-points, spin-polarised) to 6.9 min (92 atoms, 32 k-points, spin-polarised) on 16 vCPUs, summing to 50 min.", "r²SCAN+rVV10 relaxation (46 atoms, 32 k-points, spin-polarised, 8 steps): 4.8 min on 16 vCPUs (Intel Xeon).", "r²SCAN+rVV10 single point with band energies, 3 runs (46 atoms, 64 k-points, spin-polarised): from 4.4 min (bands at 16 k-points) to 8.7 min (bands at 79 k-points) on 16 vCPUs (Intel Xeon), summing to 19 min.", "r²SCAN+rVV10 single point with density of states (46 atoms, 24 k-points, 192-point k-mesh for the density of states, spin-polarised): 4.0 min on 16 vCPUs (Intel Xeon).", "r²SCAN+rVV10+SOC single point with density of states (46 atoms, 24 k-points, 192-point k-mesh for the density of states): 24 min on 16 vCPUs (Intel Xeon).", "r²SCAN+rVV10+SOC single point with band energies (46 atoms, 24 k-points, bands at 18 k-points): 8.3 min on 16 vCPUs (Intel Xeon).", "Together these used 30 vCPU-hours."]}}